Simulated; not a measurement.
{"material": "amorphous Ge₃₉Sb₃₁Te₃₀", "family": "selector and phase-change alloys", "design": {"base": "Ge", "second": "Te", "second_percent": 30, "third": "Sb", "third_percent": 31, "fourth": null, "fourth_percent": 0}, "nominal_atomic_percent": {"Ge": 39.0, "Sb": 31.0, "Te": 30.0}, "method": "A learned potential (a NEP) cooled 6 melts of about 100 atoms (starting temperature 1200 K) at 0.7 K/ps, under 0.3 GPa, and another, PET-MAD, annealed them. r²SCAN+rVV10 then relaxed each glass's atoms and volume at 0 K. The melts were cooled under a load, which was chosen to bring six trial glasses near their measured densities. So fast a quench leaves more disorder than a real glass has, and the composition may really crystallise or unmix. VASP then calculated the cells in r²SCAN+rVV10 at one k-point, without spin. A cell counts as relaxed if no force is over 0.15 eV/Å. A learned potential proposes how the ions follow a strain or a field, and directions in which it slides are pinned. That can leave one cell's modulus a fifth too high. The moduli are Voigt's averages, an upper bound. Neighbours are counted within 0.4 Å of the sum of their covalent radii but not across four-membered rings, and their means are over the atoms. The mean bond length averages each kind of bond's median. The formation energy is from the elements' crystals and molecules, whose runs had their own cutoff and k-meshes, with no correction. The electrons' responses are plain r²SCAN's. The spectrum is of independent electrons on a finer mesh, with the empty bands raised by HSE06's shift. Tauc's line is fitted where α is 100,000 to 400,000 per cm. The index is at 1550 nm, from that spectrum alone. The index leaves out the defects' absorption, below the Tauc gap or under 0.25 eV in r²SCAN. A nearly gapless cell's index can be a fifth from the others'.", "check_against_measurements": {"summary": "Against measurements on chalcogenide films and glasses, this method's mean error, and its root-mean-square error in a change, were: density 3% low and 4% (32 cases, and 1 with no value); Young's modulus 14% low and 20% (32 cases); index 7% high and 11% (18 cases); dielectric constant κ 4% high and 24% (8 cases, and 2 with no value); Tauc gap 22% low and 29% (27 cases). Over amorphous materials of all sorts, they were 1% high and 2% for 50 bond lengths, and 1% high and 13% for 53 coordination numbers. Between like materials the Tauc gap did no better than predicting no change. There were too few cases to judge dielectric constant κ. No formation energy or thermal conductivity was compared.", "properties": {"density": {"bar": "met", "least_change_taken_as_resolved": "10%"}, "Young's modulus": {"bar": "missed, with an error in a change of 20%, against a bar of 13% and 44% for predicting no change", "least_change_taken_as_resolved": "22%"}, "refractive index": {"bar": "missed, with an error in a change of 11%, against a bar of 3.5% and 22% for predicting no change", "least_change_taken_as_resolved": "13%"}, "mean bond length": {"bar": "missed, with an error in a change of 2.7% among films, against a bar of 2% and 22% for predicting no change", "least_change_taken_as_resolved": "4%"}, "mean coordination number": {"bar": "missed, with an error in a change of 13% (15% among films), against a bar of 10% and 69% for predicting no change", "least_change_taken_as_resolved": "17%"}}, "failed": {"Tauc gap, between like materials": "an error in a change of 29%, against a bar of 9% and 24% for predicting no change"}}, "remarks": ["Tauc's line is fitted to the cells' mean r²SCAN spectrum of independent electrons, raised by that much, where α is 100,000 to 400,000 cm⁻¹."], "density_g_per_cm3": {"mean": 5.704, "standard_error": 0.029, "cells": 6}, "youngs_modulus_gpa": {"mean": 35.038, "standard_error": 0.955, "cells": 6}, "refractive_index": {"mean": 5.296, "standard_error": 0.053, "cells": 4}, "tauc_gap_ev": {"mean": 0.251, "standard_error": 0.027, "cells": 4}, "mean_coordination": {"mean": 3.17, "standard_error": 0.027, "cells": 6}, "mean_bond_length_angstrom": {"mean": 2.708, "standard_error": 0.008, "cells": 6}, "formation_energy_ev_per_atom": {"mean": 0.103, "standard_error": 0.004, "cells": 6}, "reuss_lower_bound_on_youngs_modulus_gpa": 32.342, "neighbours": {"Ge": {"Ge": {"number": 1.692, "median_distance_angstrom": 2.49}, "Sb": {"number": 1.0, "median_distance_angstrom": 2.704}, "Te": {"number": 1.145, "median_distance_angstrom": 2.68}}, "Sb": {"Ge": {"number": 1.258, "median_distance_angstrom": 2.704}, "Sb": {"number": 1.172, "median_distance_angstrom": 2.926}, "Te": {"number": 0.753, "median_distance_angstrom": 2.903}}, "Te": {"Ge": {"number": 1.489, "median_distance_angstrom": 2.68}, "Sb": {"number": 0.778, "median_distance_angstrom": 2.903}, "Te": {"number": 0.022, "median_distance_angstrom": 3.037}}}, "spectrum": {"note": "Near and below the gap it includes the defect states that so fast a quench leaves.", "photon_energy_ev": [0.3, 0.8, 1.3, 1.8, 2.3, 2.8, 3.3], "epsilon_2": [24.191, 14.451, 17.689, 19.653, 20.455, 20.196, 18.319]}, "notes_on_the_results": {"remarks": ["Cell 1 gave no response to a field. Its gap in r²SCAN is under 0.25 eV, which is too narrow for a finite field.", "Cell 2 gave no response to a field. Its gap in r²SCAN is under 0.25 eV, which is too narrow for a finite field.", "Cell 3 gave no response to a field. Its ε∞ was very uneven or far too large, as a level in the gap can make it, and is left out.", "Cell 4 gave no response to a field. Its gap in r²SCAN is under 0.25 eV, which is too narrow for a finite field.", "HSE06's highest filled and lowest empty levels at Γ, which may be a defect's, lie 0.40, 0.25, 0.63, 0.39 eV apart in the cells. It puts the six levels on each side of the gap 0.21 eV further apart, on average, than r²SCAN does.", "The cells' own indices are 5.226, 5.184, 5.390, 5.389, and those cells' mean density is 5.676 g/cm³.", "These cells' mean spectrum absorbs at the index's wavelength (α is about 100,000 cm⁻¹), so that figure is the real part."]}, "run_times": ["melt and quench on a learned NEP in LAMMPS, and an anneal on PET-MAD-S 1.6, 6 runs (97 to 103 atoms): 909 to 1,128 s each on 4 vCPUs (AMD EPYC).", "r²SCAN+rVV10 relaxation in VASP, 6 runs (97 to 103 atoms): 392 to 1,558 s each on 16 vCPUs (AMD EPYC, Intel Xeon).", "r²SCAN response to a field in VASP, with no result, 3 runs: 75 to 131 s each on 16 vCPUs (AMD EPYC).", "r²SCAN+rVV10 elastic constants in VASP, 6 runs (97 to 103 atoms): 626 to 1,663 s each on 16 vCPUs (AMD EPYC, Intel Xeon).", "HSE06 levels in VASP, 4 runs (97 to 103 atoms): 142 to 355 s each on 16 vCPUs (AMD EPYC, Intel Xeon).", "r²SCAN optical spectrum in VASP, 4 runs (97 to 103 atoms): 380 to 627 s each on 16 vCPUs (AMD EPYC, Intel Xeon).", "r²SCAN response to a field in VASP (97 atoms): 4,604 s on 16 vCPUs (Intel Xeon).", "r²SCAN+rVV10 force constants in VASP (97 atoms): 760 s on 16 vCPUs (AMD EPYC)."]}